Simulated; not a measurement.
{"material": "amorphous SiO₂/largely crystalline HfO₂ with an oxide layer of 50% Al and 50% Ga", "family": "dipole layers between amorphous silica and largely crystalline hafnia", "design": {"dopant": "Ga", "codopant": "Al", "share": 50}, "added_cations_1e14_per_cm2": {"Al": 3.63, "Ga": 3.63}, "method": "Learned potentials made this structure. NEP89 quenched the two films, and PET-MAD relaxed them, and then, with every mass set to 25 u, melted the middle of the stack at 5000 K, held it at 3200 K for 4.5 ps, cooled it to 1400 K in 9 ps and then to 100 K, and relaxed it. r²SCAN at 500 eV (PAW, Γ point, dipole correction) then relaxed it for up to 12 steps, towards 0.12 eV/Å. Atoms tagged 0 stayed where the potentials put them, and those tagged 2 moved as one body. The undoped stacks' and crystalline oxides' values were calculated beforehand in the DFT code, with the same PAW files. A threshold shift is the vacuum step of a blank, which is the same stack with a layer of HfO₂, less this stack's.", "check_against_measurements": "This method missed its check: for six elements, differences between mean shifts were 0.32 V off, where 0.25 was allowed and predicting no change gives 0.44. That supports a large change's direction, and not its size. The other quantities are unchecked. Measured with Al alone, in other stacks: +40 mV for each 10¹⁴/cm² (Suarez-Segovia et al., IEEE Electron Device Letters), and +0.12 V for 0.56 nm of its oxide (Zheng et al., IEEE Transactions on Electron Devices, 2022). No measured shift was compared for Ga.", "limits": "There is no silicon channel, gate metal or fixed charge, and the layer was put at the interface by hand. The potentials have no explicit long-range electrostatics. PET-MAD's energies favour large dipoles more than r²SCAN's do, so it probably exaggerates differences between layers. The slab's free faces can set its gap. The melt's height is fixed by an assumed volume for each oxide, which the added thickness mostly repeats.", "note": "This is one small glass. Its step scatters from glass to glass by 0.6 to 1.2 V, depending on the layer, so only the mean of many is a prediction. A state's shares are as the DFT code divides it among the atoms, and another division would give other shares.", "zero_of_the_shifts": "The blank only adds HfO₂ to HfO₂, which should shift nothing, yet its vacuum step lies 0.26 ± 0.05 V from that of the stack with no layer, for an unknown cause. So the zero of these shifts is unsure by about that much, and those from the blank were mostly more negative than the measured ones.", "threshold_shift_of_all_cells_V": {"mean": 0.173, "standard_error": 0.076, "cells": 128, "mean_from_the_stack_with_no_layer": 0.437}, "r2SCAN": {"vacuum_step_hafnia_less_silica_eV": -1.329, "slab_gap_eV": 3.916, "highest_filled_state_shares": {"O": 0.96, "Si": 0.03, "Hf": 0.0, "Ga": 0.0, "Al": 0.01}, "lowest_empty_state_shares": {"O": 0.45, "Si": 0.0, "Hf": 0.49, "Ga": 0.06, "Al": 0.0}, "threshold_shift_V": -0.279, "largest_force_left_eV_per_angstrom": 0.104, "dopants": {"Al": {"effective_coordination_number": 3.85, "oxygen_bond_angstrom": 1.75, "share_of_its_oxygens_on_Si": 0.75, "share_of_its_oxygens_on_Hf": 0.38}, "Ga": {"effective_coordination_number": 3.95, "oxygen_bond_angstrom": 1.881, "share_of_its_oxygens_on_Si": 0.13, "share_of_its_oxygens_on_Hf": 0.87}}, "Si_O_Si_bridges": 38, "oxygens_on_one_Si": 20, "O_O_bonds": 0}, "structure_from_the_learned_potentials": {"cell_angstrom": [10.5, 10.5, 28.0], "elements": "O O O Si O Si O Si O O O Si Si O Si O Si O O Si O O O Si Si O O O Si Si O Si O Si O Si O Si O Si O O Si O Si O O O O Si O O O O O O O O O O Si O Si O Si O O O O O Si O Hf Hf O Hf O O O O O O Hf O Hf Hf O Hf O Hf O O O O O Hf Hf Hf O O Hf O Hf O O O O Hf Hf O O O Hf O O O Hf O O Hf O O O Hf O O O O O O Hf O Hf O O O Hf O O Hf O O Hf O Ga O Al Al O Al O Ga O O O O O O Ga Ga O O O Al", "tags": "11101001101000111110100100000011100101010110010010110101001111001000111022211212212212111122111211121212112121212212112221222121211121221212122111111111111111111111", "positions_angstrom": [[2.558, 5.77, 9.748], [1.147, 1.674, 13.592], [4.411, 0.614, 9.652], [3.048, 6.274, 8.304], [2.677, 7.863, 11.341], [3.704, 4.766, 5.838], [3.866, 1.414, 7.349], [2.408, 0.653, 13.213], [2.644, 7.594, 15.151], [5.513, 8.206, 5.224], [8.994, 1.333, 12.376], [8.765, 9.824, 6.156], [5.03, 0.634, 8.166], [2.208, 0.648, 5.4], [1.085, 7.483, 15.487], [3.717, 1.327, 12.414], [5.63, 7.148, 8.865], [8.347, 6.986, 10.493], [8.313, 1.542, 9.767], [8.962, 6.721, 6.348], [4.25, 5.764, 11.789], [8.94, 5.704, 7.627], [10.147, 10.12, 5.312], [2.783, 6.215, 11.304], [7.987, 1.631, 8.143], [7.657, 6.452, 5.377], [0.04, 3.918, 8.784], [5.44, 9.821, 7.274], [5.764, 9.775, 5.667], [8.961, 4.293, 8.424], [2.966, 10.419, 14.521], [7.486, 8.31, 10.881], [0.494, 1.362, 9.068], [3.611, 1.467, 5.748], [2.461, 5.691, 5.235], [5.385, 4.903, 10.998], [8.666, 0.412, 7.346], [7.976, 0.817, 11.229], [1.766, 6.825, 7.482], [0.836, 10.374, 8.857], [6.324, 6.992, 7.421], [8.253, 4.466, 9.851], [1.066, 2.724, 15.091], [6.371, 1.542, 8.216], [6.106, 6.777, 5.816], [7.004, 8.074, 12.4], [8.414, 3.063, 7.494], [5.112, 5.533, 5.412], [1.701, 10.186, 12.144], [1.471, 6.856, 5.873], [6.265, 8.305, 9.793], [2.453, 2.72, 9.903], [4.819, 0.511, 5.072], [2.641, 3.122, 14.899], [8.879, 8.308, 6.752], [4.997, 3.374, 10.815], [3.632, 4.993, 7.459], [3.628, 3.132, 5.426], [1.647, 5.588, 12.215], [8.249, 9.733, 10.822], [1.355, 8.781, 11.456], [9.319, 5.334, 12.265], [1.202, 9.896, 5.818], [1.726, 8.403, 5.339], [8.196, 5.478, 11.13], [1.096, 9.805, 7.423], [4.09, 7.516, 8.502], [7.354, 10.024, 5.34], [6.49, 0.96, 11.882], [0.258, 3.059, 11.221], [0.869, 2.895, 9.776], [10.402, 6.494, 5.606], [4.062, 9.326, 22.494], [9.319, 9.321, 22.506], [5.209, 0.572, 22.928], [4.585, 9.135, 18.825], [8.875, 4.637, 17.288], [0.282, 2.32, 21.11], [1.4, 4.206, 19.15], [5.534, 5.824, 21.109], [5.205, 4.075, 22.923], [4.489, 4.038, 19.736], [4.058, 5.822, 22.494], [8.065, 2.321, 20.923], [3.992, 9.007, 15.536], [1.4, 0.572, 21.392], [7.072, 4.169, 19.306], [7.045, 8.233, 14.311], [0.817, 6.438, 16.773], [2.064, 5.991, 18.382], [0.285, 9.322, 21.111], [8.06, 5.824, 20.923], [1.438, 0.672, 19.168], [0.557, 1.433, 16.082], [3.828, 7.169, 18.868], [1.394, 7.571, 21.388], [4.238, 3.308, 16.027], [4.059, 2.238, 19.138], [8.263, 9.528, 15.09], [2.768, 0.577, 22.867], [9.656, 10.423, 16.144], [10.462, 7.567, 22.921], [0.944, 2.493, 18.07], [5.204, 7.573, 22.925], [10.227, 3.468, 14.272], [7.17, 0.449, 19.291], [8.023, 0.573, 22.885], [9.772, 5.107, 15.667], [4.059, 2.322, 22.496], [4.498, 0.416, 19.541], [2.808, 5.819, 20.905], [0.914, 9.246, 9.918], [1.396, 4.07, 21.389], [2.813, 9.333, 20.906], [6.542, 5.947, 17.534], [5.54, 9.325, 21.115], [7.714, 2.274, 18.649], [8.881, 7.267, 18.746], [2.765, 4.074, 22.862], [9.316, 2.318, 22.506], [0.28, 5.82, 21.106], [7.959, 1.106, 16.795], [8.019, 7.573, 22.88], [6.65, 4.073, 21.405], [10.462, 4.069, 22.924], [9.89, 9.739, 18.008], [2.812, 2.32, 20.905], [0.433, 8.931, 15.698], [2.766, 7.574, 22.857], [9.606, 2.249, 18.571], [5.092, 5.636, 18.831], [5.497, 9.663, 14.17], [9.314, 5.819, 22.505], [5.5, 7.454, 15.396], [8.018, 4.072, 22.879], [8.068, 9.33, 20.924], [8.17, 9.041, 18.932], [10.466, 0.57, 22.926], [1.297, 7.713, 19.221], [6.654, 0.574, 21.409], [6.37, 8.006, 19.229], [5.539, 2.323, 21.116], [6.649, 7.574, 21.406], [7.946, 6.325, 15.095], [5.397, 0.828, 13.317], [0.765, 3.801, 16.413], [6.346, 5.92, 15.799], [3.918, 2.037, 10.602], [5.433, 9.764, 17.023], [10.224, 2.48, 12.703], [5.63, 5.69, 9.57], [8.124, 5.632, 18.623], [3.678, 5.061, 17.42], [5.483, 4.545, 15.281], [5.64, 2.339, 17.635], [5.325, 1.706, 15.014], [2.967, 2.35, 17.514], [0.215, 6.548, 14.429], [6.164, 0.887, 16.457], [1.325, 9.433, 18.48], [0.144, 8.002, 12.11], [2.955, 9.283, 17.474], [6.77, 5.132, 11.824], [0.168, 6.344, 12.639]]}, "structure_after_r2SCAN": {"cell_angstrom": [10.5, 10.5, 28.0], "elements": "O O O Si O Si O Si O O O Si Si O Si O Si O O Si O O O Si Si O O O Si Si O Si O Si O Si O Si O Si O O Si O Si O O O O Si O O O O O O O O O O Si O Si O Si O O O O O Si O Hf Hf O Hf O O O O O O Hf O Hf Hf O Hf O Hf O O O O O Hf Hf Hf O O Hf O Hf O O O O Hf Hf O O O Hf O O O Hf O O Hf O O O Hf O O O O O O Hf O Hf O O O Hf O O Hf O O Hf O Ga O Al Al O Al O Ga O O O O O O Ga Ga O O O Al", "tags": "11101001101000111110100100000011100101010110010010110101001111001000111022211212212212111122111211121212112121212212112221222121211121221212122111111111111111111111", "positions_angstrom": [[2.563, 5.771, 9.749], [1.116, 1.659, 13.498], [4.392, 0.609, 9.642], [3.048, 6.274, 8.304], [2.704, 7.849, 11.36], [3.704, 4.766, 5.838], [3.866, 1.414, 7.349], [2.388, 0.658, 13.133], [2.575, 7.58, 14.968], [5.513, 8.206, 5.224], [8.978, 1.254, 12.352], [8.765, 9.824, 6.156], [5.03, 0.634, 8.166], [2.208, 0.648, 5.4], [1.032, 7.49, 15.377], [3.69, 1.333, 12.334], [5.625, 7.153, 8.853], [8.338, 6.964, 10.415], [8.334, 1.549, 9.752], [8.962, 6.721, 6.348], [4.241, 5.73, 11.797], [8.94, 5.704, 7.627], [10.147, 10.12, 5.312], [2.784, 6.201, 11.308], [7.987, 1.631, 8.143], [7.657, 6.452, 5.377], [0.04, 3.918, 8.784], [5.44, 9.821, 7.274], [5.764, 9.775, 5.667], [8.961, 4.293, 8.424], [2.94, 10.422, 14.438], [7.508, 8.306, 10.791], [0.509, 1.346, 9.091], [3.611, 1.467, 5.748], [2.461, 5.691, 5.235], [5.38, 4.898, 10.986], [8.666, 0.412, 7.346], [7.982, 0.776, 11.171], [1.766, 6.825, 7.482], [0.858, 10.366, 8.855], [6.324, 6.992, 7.421], [8.229, 4.442, 9.836], [1.017, 2.732, 14.971], [6.371, 1.542, 8.216], [6.106, 6.777, 5.816], [7.004, 8.068, 12.294], [8.414, 3.063, 7.494], [5.112, 5.533, 5.412], [1.692, 10.187, 12.067], [1.471, 6.856, 5.873], [6.272, 8.337, 9.733], [2.452, 2.751, 9.881], [4.819, 0.511, 5.072], [2.576, 3.163, 14.734], [8.879, 8.308, 6.752], [5.009, 3.368, 10.783], [3.632, 4.993, 7.459], [3.628, 3.132, 5.426], [1.63, 5.583, 12.2], [8.293, 9.714, 10.725], [1.376, 8.763, 11.409], [9.299, 5.343, 12.217], [1.202, 9.896, 5.818], [1.726, 8.403, 5.339], [8.176, 5.474, 11.09], [1.096, 9.805, 7.423], [4.09, 7.516, 8.502], [7.354, 10.024, 5.34], [6.484, 0.904, 11.785], [0.229, 3.048, 11.187], [0.868, 2.893, 9.758], [10.402, 6.494, 5.606], [3.93, 9.288, 22.278], [9.186, 9.283, 22.29], [5.076, 0.535, 22.712], [4.437, 9.1, 18.701], [8.856, 4.651, 17.144], [0.15, 2.283, 20.894], [1.288, 4.168, 18.98], [5.402, 5.787, 20.893], [5.072, 4.037, 22.707], [4.39, 4.027, 19.55], [3.926, 5.784, 22.277], [7.932, 2.283, 20.707], [3.937, 8.964, 15.404], [1.267, 0.535, 21.176], [6.962, 4.138, 19.096], [6.995, 8.201, 14.195], [0.777, 6.421, 16.63], [1.998, 5.942, 18.228], [0.153, 9.284, 20.895], [7.927, 5.786, 20.706], [1.307, 0.612, 18.958], [0.506, 1.432, 15.942], [3.721, 7.121, 18.704], [1.262, 7.534, 21.172], [4.17, 3.294, 15.852], [3.978, 2.222, 18.951], [8.246, 9.42, 15.018], [2.636, 0.54, 22.651], [9.585, 10.44, 16.007], [10.329, 7.529, 22.705], [0.852, 2.462, 17.919], [5.072, 7.535, 22.709], [10.166, 3.444, 14.156], [7.026, 0.42, 19.09], [7.89, 0.535, 22.669], [9.705, 5.102, 15.505], [3.927, 2.284, 22.28], [4.36, 0.394, 19.382], [2.675, 5.781, 20.688], [0.971, 9.205, 9.869], [1.263, 4.033, 21.173], [2.681, 9.296, 20.69], [6.472, 5.904, 17.331], [5.407, 9.288, 20.898], [7.602, 2.243, 18.462], [8.749, 7.265, 18.578], [2.632, 4.036, 22.646], [9.184, 2.28, 22.29], [0.147, 5.782, 20.89], [7.846, 1.063, 16.6], [7.887, 7.535, 22.663], [6.518, 4.035, 21.189], [10.329, 4.032, 22.708], [9.738, 9.733, 17.857], [2.68, 2.282, 20.689], [0.42, 8.946, 15.658], [2.633, 7.537, 22.641], [9.486, 2.196, 18.302], [5.019, 5.618, 18.633], [5.474, 9.65, 14.067], [9.181, 5.781, 22.289], [5.422, 7.413, 15.24], [7.886, 4.034, 22.663], [7.936, 9.292, 20.707], [7.996, 9.019, 18.7], [10.333, 0.532, 22.71], [1.183, 7.674, 19.021], [6.522, 0.536, 21.192], [6.22, 7.937, 19.041], [5.406, 2.285, 20.899], [6.517, 7.536, 21.19], [7.875, 6.298, 14.94], [5.365, 0.797, 13.197], [0.713, 3.801, 16.278], [6.27, 5.878, 15.604], [3.909, 2.052, 10.559], [5.354, 9.715, 16.906], [10.182, 2.43, 12.636], [5.623, 5.708, 9.576], [8.034, 5.613, 18.446], [3.61, 5.034, 17.235], [5.427, 4.501, 15.085], [5.554, 2.31, 17.461], [5.248, 1.688, 14.865], [2.876, 2.328, 17.339], [0.12, 6.598, 14.328], [6.053, 0.834, 16.297], [1.192, 9.378, 18.25], [0.137, 8.002, 12.027], [2.864, 9.232, 17.312], [6.764, 5.13, 11.808], [0.146, 6.352, 12.557]]}, "run_times": ["melt and quench of 2 cells with the learned potential PET-MAD, 64 runs (164 atoms): 2,013 to 5,082 s each on 4 vCPUs (AMD EPYC, Intel Xeon).", "r²SCAN relaxation, 128 runs (164 atoms): 107 to 628 s each on 16 vCPUs (AMD EPYC, Intel Xeon).", "HSE06 single point, 4 runs (164 atoms): 346 to 918 s each on 16 vCPUs (AMD EPYC, Intel Xeon)."]}